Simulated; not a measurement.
{"fragment": "I", "formula": "I", "covered_by": "Cl*, 10 in the cell, or 8.7 a nm²", "face": "NiSi₂(111)", "about": "Part of a network of reactions for the thermal atomic layer deposition of NiSi2 on itself. The slab was cut from the crystal at rev-vdW-DF2's lattice (a = 5.437 Å), and is 10.9 Å thick, with its lowest 50% of atoms held and Si outermost. In rev-vdW-DF2 it had the lowest surface energy of 18 endings of 9 low-index faces that aren't polar, each in its smallest cell, at chemical potentials midway between those of the film's equilibria with its two neighbouring solids. In rev-vdW-DF2's tests of this slab with Cl, CO and an adatom, a finer k-mesh than the energies' moved an energy of adsorption by up to 0.02 eV (2.5%), a wider cell (where the site was the same) by 0.009 eV (1.1%), and more held layers by 0.01 eV (1.2%), where the percentages are of those energies' mean size.", "method": "Plane-wave PAW DFT in our DFT code. rev-vdW-DF2 made the structures and vibrations, from starts that learned potentials proposed, and r²SCAN+rVV10, optB88-vdW and RPBE are single points on those structures. optB88-vdW is close kin to rev-vdW-DF2, so their agreement shows little. RPBE has no dispersion, so it binds large fragments too weakly, to the slab and to each other. A star marks what is adsorbed. Energies are electronic, with no zero-point energy unless they say so. PET-MAD ran with D3 dispersion. The slab is Ni36Si72, with its lowest 54 atoms held, in a cell of 1.15 nm² by 27.5 Å, with a dipole correction. Its k-mesh is 2×2 shifted for structures and 3×3 shifted for energies, which are extrapolated from a Gaussian smearing of 0.2 eV. Each energy had a search for lower electronic states. rev-vdW-DF2's also tested for a magnet, and the other methods have spin only where it found one. In a bond or a structure the slab's atoms are marked (s) and the layer's (l), and z is from the slab's highest atom under the layer alone. Atoms count as bonded within 1.22 times the sum of their covalent radii plus 0.1 Å, and hollows of different stacking aren't told apart. Wavenumbers are with the slab held still, so by the reduced mass the stretch of a bond to one of its atoms is too low, by up to about half where that atom is much the lighter. The layer is held still too, so the stretch of a heavy atom's bond to one of its light atoms can be several times too low. The layer's copies are spectators, and whatever the equation names is added to them. Every structure has that same count, which stay whole on the slab but are arranged anew, and its energy is taken against the layer alone, as its own search arranged it, which needn't be the lowest way. What is added can squeeze the spectators into the rest of a small cell, which can cost more than on a wide face at this coverage. Only a metal atom that is added, bare or in a complex, may bond to spectators, and not if one of its ligands is their like. Any other bond to one counts as another species, and so as another step. Whether such a layer would form, or last at a process's temperature, isn't tested here.", "the_layer_alone_in_rev-vdW-DF2": {"copies_by_their_bonds": {"Cl to 1 Si": 9, "Cl to 1 Ni and 1 Si": 1}, "it_rebuilds_the_face": "It moves atoms of the slab by up to about 1.0 Å."}, "known_errors": ["Against 9 binding energies of H, O and small molecules on Ru, Rh and Ir, derived from measurements, the mean absolute error was 0.33 eV (29% of the mean size) in rev-vdW-DF2, 0.49 (43%) in r²SCAN+rVV10, 0.33 (29%) in optB88-vdW and 0.29 (25%) in RPBE. In rev-vdW-DF2, all of them were too strong. RPBE's error is mostly that of NH₃ and two alkanes, which it binds too weakly or not at all. In rev-vdW-DF2, 7 differences between them of over 0.2 eV (0.61 on average) were 25% off, and 100% had the right sign. So rev-vdW-DF2 missed our pass mark (0.2 eV and 25%, with differences under 50% off and 85% right in sign). Trends between faces are barely tested. No measured case had a halogen, a precursor or a large ligand, or was on Mo or a compound.", "That check is of clean faces. Among spectators only two values were checked, water's binding among O on Ru and CO's barrier to burning among O on Rh (with 0.44 of a layer, against the measured 0.5), and the mean absolute error was 0.18 eV (20% of the mean size) in rev-vdW-DF2, 0.33 (37%) in r²SCAN+rVV10, 0.18 (21%) in optB88-vdW and 0.27 (30%) in RPBE. These are too few for a pass.", "A lower arrangement may exist. A fragment that is no step's reactant has seldom had such a start.", "Of 161 random states and tops on covered faces, a search twice as long from another seed found one lower by over 0.1 eV for 29 (18%), by 1.12 eV at most, and only a higher one for 25. It found one for 1 of the 2 that had none.", "In 14 random cases with no spin in the narrower cells, VASP's r²SCAN+rVV10 gave the saddles' heights over their two ends within 0.008 eV of this program's on average (1.0% of their mean size), and 0.04 eV at worst."], "search": "The learned potential PET-MAD relaxed 121 starts, and then 64 changes to the lowest. Some were set aside, as one of the slab's atoms left its site (2 starts). Another learned potential relaxed the lowest again. DFT relaxed 4 of the proposed structures.", "reaction": "I(g) → I*", "its_energy_eV": {"covered": {"rev-vdW-DF2": -1.23, "r²SCAN+rVV10": -1.17, "optB88-vdW": -1.24, "RPBE": -0.11, "range": "1.13 eV, 121% of their mean size (0.07 eV without RPBE)", "signs": "agree"}, "clean": {"rev-vdW-DF2": -2.51, "r²SCAN+rVV10": -2.59, "optB88-vdW": -2.53, "RPBE": -2.07}}, "rise_from_the_clean_face_eV": {"rev-vdW-DF2": 1.29, "r²SCAN+rVV10": 1.42, "optB88-vdW": 1.29, "RPBE": 1.96, "range": "0.67 eV, 45% of their mean size (0.13 eV without RPBE)", "signs": "agree"}, "in_rev-vdW-DF2": {"bonded": "I to 1 Si", "bonded_on_the_clean_face": "I to 1 Si", "bonds_to_the_slab_Å": {"I1–Si(s)": [2.47]}, "bader_charge_e": -0.35, "work_function_eV": {"the_layer_alone": 5.73, "with_it": 5.57}, "to_the_nearest_spectators_Å": ["I1–Cl(l) 3.76", "I1–Cl(l) 3.95", "I1–Cl(l) 3.95"], "structure_Å": "I1 0.00 0.00 1.90; Si(s) 0.03 -0.05 -0.57; Cl(l) 3.71 -0.34 1.37; Cl(l) -2.26 -3.20 1.38; Cl(l) -3.89 -0.42 1.39"}, "notes_on_the_results": {"doubts": ["I*, with the layer, moves an atom of the slab by about 1.06 Å, so it doesn't simply lie on the face as that was cut."]}, "run_times": ["a search for a fragment's layers with the learned potential PET-MAD (126 atoms): 3,204 s on 16 vCPUs (AMD EPYC).", "anneals by molecular dynamics, and relaxations with a learned potential, and not DFT (118 atoms): 46 s on one shared H100.", "relaxations with a learned potential, and not DFT, 2 runs (118 to 119 atoms): 1 to 2 s each on one shared H100.", "rev-vdW-DF2 relaxation of a slab in our DFT code, 7 runs (118 to 119 atoms): 65 to 162 s each on 16 vCPUs (AMD EPYC, Intel Xeon).", "rev-vdW-DF2 single point on a slab in our DFT code, with a search for lower electronic states, 3 runs (118 to 119 atoms): 37 to 487 s each on 16 vCPUs (AMD EPYC, Intel Xeon).", "a search for a fragment's poses with the learned potential PET-MAD (109 atoms): 81 s on 16 vCPUs (Intel Xeon).", "a search for a fragment's poses among spectators with the learned potential PET-MAD (119 atoms): 855 s on 16 vCPUs (Intel Xeon).", "r²SCAN+rVV10 single point on a slab in our DFT code, with a search for lower electronic states, 2 runs (118 to 119 atoms): 160 to 282 s each on 16 vCPUs (AMD EPYC).", "optB88-vdW single point on a slab in our DFT code, with a search for lower electronic states, 2 runs (118 to 119 atoms): 80 to 92 s each on 16 vCPUs (AMD EPYC).", "RPBE single point on a slab in our DFT code, with a search for lower electronic states, 2 runs (118 to 119 atoms): 75 to 110 s each on 16 vCPUs (AMD EPYC, Intel Xeon).", "rev-vdW-DF2 force constants of an adsorbate by finite differences in our DFT code (119 atoms): 124 s on 16 vCPUs (AMD EPYC)."]}